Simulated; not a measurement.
{"fragment": "CH3", "formula": "CH3", "covered_by": "Rh*, 16 in the cell, or 15.8 a nm²", "face": "RhAl(110)", "about": "Part of a network of reactions for the thermal atomic layer deposition of RhAl on itself. The slab was cut from the crystal at rev-vdW-DF2's lattice (a = 2.990 Å), and is 6.4 Å thick, with its lowest 50% of atoms held and Al and Rh outermost. In rev-vdW-DF2 it had the lowest surface energy of 8 endings of 5 low-index faces that aren't polar, each in its smallest cell, at chemical potentials midway between those of the film's equilibria with its two neighbouring solids. In rev-vdW-DF2's tests of this slab with Cl, CO and an adatom, a finer k-mesh than the energies' moved an energy of adsorption by up to 0.04 eV (2.3%), a wider cell (where the site was the same) by 0.009 eV (0.5%), and more held layers by 0.06 eV (3.7%), where the percentages are of those energies' mean size.", "method": "Plane-wave PAW DFT in our DFT code. rev-vdW-DF2 made the structures and vibrations, from starts that learned potentials proposed, and r²SCAN+rVV10, optB88-vdW and RPBE are single points on those structures. optB88-vdW is close kin to rev-vdW-DF2, so their agreement shows little. RPBE has no dispersion, so it binds large fragments too weakly, to the slab and to each other. A star marks what is adsorbed. Energies are electronic, with no zero-point energy unless they say so. PET-MAD ran with D3 dispersion. The slab is Al32Rh32, with its lowest 32 atoms held, in a cell of 1.01 nm² by 25 Å, with a dipole correction. Its k-mesh is 2×2 shifted for structures and 3×3 for energies, which are extrapolated from a Gaussian smearing of 0.2 eV. Each energy had a search for lower electronic states. rev-vdW-DF2's also tested for a magnet, and the other methods have spin only where it found one. In a bond or a structure the slab's atoms are marked (s) and the layer's (l), and z is from the slab's highest atom under the layer alone. Atoms count as bonded within 1.22 times the sum of their covalent radii plus 0.1 Å, and hollows of different stacking aren't told apart. Wavenumbers are with the slab held still, so by the reduced mass the stretch of a bond to one of its atoms is too low, by up to about half where that atom is much the lighter. The layer is held still too, so the stretch of a heavy atom's bond to one of its light atoms can be several times too low. The layer serves as the surface. Its atoms stay near their places in the lowest arrangement found in which all touch the slab, and none of the slab's moves by over about 1.8 Å. Each energy is taken against that layer alone. Whatever the equation names is added to the whole layer. Whether such a layer would form, or last at a process's temperature, isn't tested here.", "the_layer_alone_in_rev-vdW-DF2": {"copies_by_their_bonds": {"Rh to 1 Al and 2 Rh": 6, "Rh to 2 Al and 1 Rh": 6, "Rh to 2 Al and 2 Rh": 4}, "contacts_of_bonding_length_between_copies": {"Rh–Rh": 44}}, "known_errors": ["Against 9 binding energies of H, O and small molecules on Ru, Rh and Ir, derived from measurements, the mean absolute error was 0.33 eV (29% of the mean size) in rev-vdW-DF2, 0.49 (43%) in r²SCAN+rVV10, 0.33 (29%) in optB88-vdW and 0.29 (25%) in RPBE. In rev-vdW-DF2, all of them were too strong. RPBE's error is mostly that of NH₃ and two alkanes, which it binds too weakly or not at all. In rev-vdW-DF2, 7 differences between them of over 0.2 eV (0.61 on average) were 25% off, and 100% had the right sign. So rev-vdW-DF2 missed our pass mark (0.2 eV and 25%, with differences under 50% off and 85% right in sign). Trends between faces are barely tested. No measured case had a halogen, a precursor or a large ligand, or was on Mo or a compound.", "That check is of clean faces. Among spectators only two values were checked, water's binding among O on Ru and CO's barrier to burning among O on Rh (with 0.44 of a layer, against the measured 0.5), and the mean absolute error was 0.18 eV (20% of the mean size) in rev-vdW-DF2, 0.33 (37%) in r²SCAN+rVV10, 0.18 (21%) in optB88-vdW and 0.27 (30%) in RPBE. These are too few for a pass.", "A lower arrangement may exist. A fragment that is no step's reactant has seldom had such a start.", "Of 161 random states and tops on covered faces, a search twice as long from another seed found one lower by over 0.1 eV for 29 (18%), by 1.12 eV at most, and only a higher one for 25. It found one for 1 of the 2 that had none.", "In 14 random cases with no spin in the narrower cells, VASP's r²SCAN+rVV10 gave the saddles' heights over their two ends within 0.008 eV of this program's on average (1.0% of their mean size), and 0.04 eV at worst."], "search": "The learned potential PET-MAD relaxed 32 starts, and then 16 changes to the lowest. Another learned potential relaxed the lowest again, with more starts. DFT relaxed 5 of the proposed structures.", "reaction": "CH3(g) → CH3*", "its_energy_eV": {"covered": {"rev-vdW-DF2": -2.42, "r²SCAN+rVV10": -2.44, "optB88-vdW": -2.26, "RPBE": -1.68, "range": "0.76 eV, 35% of their mean size (0.18 eV without RPBE)", "signs": "agree"}, "clean": {"rev-vdW-DF2": -1.93, "r²SCAN+rVV10": -1.9, "optB88-vdW": -1.83, "RPBE": -1.36}}, "rise_from_the_clean_face_eV": {"rev-vdW-DF2": -0.49, "r²SCAN+rVV10": -0.53, "optB88-vdW": -0.43, "RPBE": -0.33, "range": "0.20 eV, 45% of their mean size (0.10 eV without RPBE)", "signs": "agree"}, "in_rev-vdW-DF2": {"bonded": "C to 3 Rh; H to 1 Rh", "bonded_on_the_clean_face": "C to 1 Al and 2 Rh", "bonds_to_the_slab_Å": {"C1–Rh(l)": [2.18, 2.19, 2.33], "H4–Rh(l)": [2.02]}, "own_bonds_Å": {"C1–H2": 1.13, "C1–H3": 1.11, "C1–H4": 1.14}, "bader_charge_e": -0.18, "bader_charges_e": {"C1": -0.33, "H2": 0.03, "H3": 0.07, "H4": 0.04}, "work_function_eV": {"the_layer_alone": 5.35, "with_it": 4.98}, "wavenumbers_cm-1": "194 235 316 379 448 595 1198 1225 1308 2560 2664 2829", "structure_Å": "C1 0.00 0.00 3.60; H2 0.94 -0.52 3.95; H3 -0.84 -0.44 4.18; H4 0.08 1.07 4.00; Rh(l) 0.14 1.52 2.04; Rh(l) 1.39 -0.88 1.95; Rh(l) -1.25 -0.85 2.03"}, "run_times": ["a search for a fragment's layers with the learned potential PET-MAD (88 atoms): 1,387 s on 16 vCPUs (AMD EPYC).", "anneals by molecular dynamics, and relaxations with a learned potential, and not DFT (80 atoms): 131 s on one shared H100.", "relaxations with a learned potential, and not DFT, 2 runs (80 to 84 atoms): 2 to 11 s each on one shared H100.", "rev-vdW-DF2 relaxation of a slab in our DFT code, 9 runs (80 to 84 atoms): 70 to 768 s each on 16 vCPUs (AMD EPYC, Intel Xeon).", "rev-vdW-DF2 single point on a slab in our DFT code, with a search for lower electronic states, 4 runs (80 to 84 atoms): 24 to 743 s each on 16 vCPUs (AMD EPYC, Intel Xeon).", "a search for a fragment's poses with the learned potential PET-MAD (84 atoms): 199 s on 16 vCPUs (Intel Xeon).", "r²SCAN+rVV10 single point on a slab in our DFT code, with a search for lower electronic states, 2 runs (80 to 84 atoms): 124 to 335 s each on 16 vCPUs (Intel Xeon).", "optB88-vdW single point on a slab in our DFT code, with a search for lower electronic states, 2 runs (80 to 84 atoms): 48 to 153 s each on 16 vCPUs (Intel Xeon).", "RPBE single point on a slab in our DFT code, with a search for lower electronic states, 2 runs (80 to 84 atoms): 54 to 63 s each on 16 vCPUs (AMD EPYC, Intel Xeon).", "rev-vdW-DF2 force constants of an adsorbate by finite differences in our DFT code (84 atoms): 280 s on 16 vCPUs (AMD EPYC)."]}